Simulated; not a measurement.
{"formula": "C6H6N4S2", "space_group": "P2_1/c", "property": "orbital make-up of the electronic states", "method": {"name": "r²SCAN+rVV10, with Löwdin's projections of the states", "program": "our DFT code", "known_error": "In our tests on 61 crystals, our DFT code and VASP agreed within 0.05 eV on a centre and 1 point on a share nine times in ten, but another choice of orbitals often changes a share by 10 to 60% of itself, and typically moves a centre by 0.1 eV, or by 0.3 for an early metal's d and 0.7 for a metal's p."}, "notes": ["Our DFT code projects the states on free atoms' orbitals, made orthogonal by Löwdin's method, and our own script averages over energy, so counts and shares are approximate.", "A shell's centre is the mean energy of the middle 80% of its filled states, over all its element's atoms, and its marks are the means around their 10% and 90% points. Its count includes its share of the bonds, so a formally empty shell has one too.", "Energies are from the valence-band top, and states are counted down to −12 eV. A shell may have gaps between its marks, so its centre is a mean and needn't be a level. Weight in a distant band can pull a mark far out, and the centre too.", "The shares of the highest filled and the lowest empty state are means over any states that are degenerate with them. Those within 0.3 eV can differ, since a flatter band nearby can outweigh that state.", "The rest of the states lies in shells that aren't named, such as most elements' outer s, or in no orbital, as between the atoms.", "The remaining notes are on the crystal's structure and ground state.", "In a crystal of molecules, the gap in r²SCAN+rVV10 was typically 35 to 45% narrower than by G₀W₀ in our tests."], "caution": "Some of these results are doubtful; see the notes after them.", "structure": {"cell": {"a": 5.102, "b": 11.245, "c": 8.08, "beta": 126.35}, "sites": [["C", "4e", 0.0394, 0.0069, 0.2843], ["C", "4e", 0.0604, 0.5307, 0.0953], ["C", "4e", 0.3455, 0.6701, 0.3301], ["H", "4e", 0.2133, 0.5581, 0.808], ["H", "4e", 0.3247, 0.204, 0.6134], ["H", "4e", 0.47, 0.1922, 0.4659], ["N", "4e", 0.281, 0.6233, 0.1609], ["N", "4e", 0.4453, 0.2404, 0.5624], ["S", "4e", 0.1425, 0.6034, 0.4204]], "relaxed_in": "r²SCAN+rVV10", "starting_structure": "a measured one from the Crystallography Open Database"}, "values": {"filled_shells": {"C 2p": {"electrons_per_atom": 2.5, "centre_eV": -5.94, "lower_mark_eV": -10.3, "upper_mark_eV": -1.3}, "H 1s": {"electrons_per_atom": 0.5, "centre_eV": -8.2, "lower_mark_eV": -10.9, "upper_mark_eV": -5.5}, "N 2p": {"electrons_per_atom": 3.9, "centre_eV": -5.51, "lower_mark_eV": -10.5, "upper_mark_eV": -1.5}, "S 3p": {"electrons_per_atom": 3.8, "centre_eV": -4.21, "lower_mark_eV": -8.2, "upper_mark_eV": -1.7}}, "shares_within_0.3_eV_of_the_valence_band_top_percent": {"C 2p": 56, "N 2p": 22, "S 3p": 21, "the rest": 2}, "shares_within_0.3_eV_of_the_conduction_band_bottom_percent": {"C 2p": 72, "S 3p": 14, "N 2p": 3, "H 1s": 2, "the rest": 9}, "shares_of_the_highest_filled_state_percent": {"C 2p": 60, "S 3p": 20, "N 2p": 19, "the rest": 2}, "shares_of_the_lowest_empty_state_percent": {"C 2p": 73, "S 3p": 13, "N 2p": 2, "H 1s": 2, "the rest": 9}}, "ground_state": {"method": "r²SCAN+rVV10", "program": "our DFT code", "energy_above_hull_meV_per_atom": 170, "magnetic_order": "none"}, "notes_on_the_results": {"notes": ["What a shell has below the lowest energy that is counted, as in the 2s bands of N, O and F, is left out, so its count can be short. That limit may run through a band here, so the marks and centres of C 2p, H 1s and N 2p may depend on it."]}, "run_times": {"this_property": ["Our DFT code, r²SCAN+rVV10 single point with density of states (36 atoms, 60 k-points, 495-point k-mesh for the density of states): 42 s on 16 vCPUs (AMD EPYC)."]}}